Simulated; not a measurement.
{"formula": "ZrTeSe4", "space_group": "C2/m", "property": "band gap", "method": {"name": "HSE06, without phonons or spin–orbit coupling, but for the values that name the coupling", "program": "dft", "known_error": "In our tests on 27 semiconductors to which it gave under 1 eV, HSE06 missed the measured gap by 0.2 eV on average."}, "notes": ["The change that spin–orbit coupling makes to the gap is from HSE06 made self-consistent with it.", "In our tests on 16 gaps under 4 eV, HSE06 with the coupling was 0.2 eV narrower than measured on average, and it can be 1 eV narrower in an ionic crystal.", "Coordinates of k are in the reciprocal axes of the conventional cell."], "values": {"band_gap_eV": 0.96, "gap_type": "direct", "valence_top_at": "zone-boundary point k = (0, 0, 0.5)", "conduction_bottom_at": "zone-boundary point k = (0, 0, 0.5)", "least_direct_gap_eV": 0.96, "band_gap_with_spin_orbit_eV": 0.81, "least_direct_gap_with_spin_orbit_eV": 0.81}, "structure": {"cell": {"a": 13.99, "b": 3.855, "c": 6.821, "beta": 118.74}, "sites": [["Zr", "2a", 0, 0, 0], ["Te", "2d", 0, 0.5, 0.5], ["Se", "4i", 0.1309, 0, 0.808], ["Se", "4i", 0.374, 0, 0.7133]], "relaxed_in": "r²SCAN+rVV10", "starting_structure": "a calculated one from the Alexandria database"}, "ground_state": {"method": "r²SCAN+rVV10", "program": "dft", "energy_above_hull_meV_per_atom": 65, "band_gap_eV": 0.71, "band_gap_with_spin_orbit_eV": 0.59, "magnetic_order": "none"}, "run_times": {"this_property": ["HSE06 single point with band energies, 2 runs (6 atoms): 9 s (36 k-points, bands at 1 k-point) and 18 s (108 k-points, bands at 3 k-points) on 16 vCPUs (AMD EPYC).", "HSE06+SOC single point with band energies (6 atoms, 36 k-points, bands at 1 k-point): 40 s on 16 vCPUs (AMD EPYC).", "Together these used 18 vCPU-minutes."]}}